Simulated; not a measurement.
{"formula": "Pt2B", "space_group": "P6_3/mmc", "property": "relaxed structure and ground state", "method": {"name": "revPBE+D3", "program": "dft", "in_general": "The crystal is relaxed with density functional theory in a plane-wave PAW code, using revPBE+D3, with spin. That is revPBE, a GGA functional, with the D3(BJ) correction for dispersion forces. DFT starts from a learned potential's guess (PET-MAD or PET-OMat) where that lies near the starting structure, and from the starting structure too where the guess goes far. A few collinear magnetic orders are tried wherever a moment survives, and the relaxation keeps the starting symmetry unless such an order lowers it. All this is at 0 K, for perfectly ordered crystals, without zero-point energy, spin–orbit coupling or a Hubbard U."}, "structure": {"cell": {"a": 2.884, "c": 10.312}, "sites": [["Pt", "4f", "1/3", "2/3", 0.6148], ["B", "2c", "1/3", "2/3", 0.25]], "relaxed_in": "revPBE+D3", "starting_structure": "a calculated one from the Materials Project", "before_relaxation": {"space_group": "P6_3/mmc", "cell": {"a": 2.928, "c": 10.357}, "sites": [["Pt", "4f", "1/3", "2/3", 0.6162], ["B", "2c", "1/3", "2/3", 0.25]]}}, "values": {"volume_Å3_per_atom": 12.38, "density_g_per_cm3": 17.92, "formation_energy_eV_per_atom": -0.174, "band_gap_eV": 0.0, "magnetic_order": "none"}, "notes_on_the_results": {"notes": ["Relaxed Pt₂B: space group P6_3/mmc, 6 atoms in the primitive cell, 12.38 Å³ per atom, 17.92 g/cm³", "Neighbours: Pt has 3 B at 2.17 Å and 10 Pt (1 at 2.79, 6 at 2.88 and 3 at 2.89 Å). B has 6 Pt at 2.17 Å [BPt₆ trigonal prism].", "Formation energy: −0.174 eV per atom, from fcc Pt (space group Fm-3m) and α-rhombohedral B (space group R-3m).", "Magnetism: no moments. No lower state came from starting with parallel spins.", "Band gap (revPBE+D3): none, so it is a metal. The density of states at the Fermi level, averaged over about 0.1 eV, is 0.61 per eV per atom."], "on_the_method": {"caveats": ["This is the hexagonal structure that was first published. A later study finds Pt₂B to be monoclinic."]}}, "run_times": {"this_calculation": ["revPBE+D3 single point, 5 runs (6 atoms): from 5 s (576 k-points, spin-polarised, light settings) to 7 s (1,445 k-points) on 4 vCPUs, summing to 28 s.", "revPBE+D3 relaxation (6 atoms, 676 k-points, 6 steps): 11 s on 4 vCPUs (AMD EPYC).", "revPBE+D3 single point with band energies (6 atoms, 784 k-points, bands at 248 k-points): 11 s on 4 vCPUs (AMD EPYC).", "s-dftd3, D3 dispersion energies at several volumes (6 atoms): 1 s on 4 vCPUs (AMD EPYC).", "Together these used 3.4 vCPU-minutes."]}}